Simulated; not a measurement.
{"reaction": "[As(C₃H₂O₄)(OH)₄]⁻ + C₃H₄O₄ ⇌ [As(C₃H₃O₄)₂(OH)₄]⁻", "what": "Exchange of hydroxide, oxide or water for C₃H₄O₄, to give As(V) with 2 × malonate, at a net charge of −1", "ligand": {"name": "malonate", "as_a_neutral_molecule": "C₃H₄O₄", "SMILES_without_its_movable_protons,_and_with_its_donors_numbered": "[O-:1]C(=[O:2])CC([O-:3])=[O:4]"}, "about": "An equilibrium in water at 25 °C and infinite dilution, of the sort that decides what wet etches, cleans and polishes dissolve and keep in solution. A complex here has one central atom, and is given in its lowest form found, with whatever number of bound waters that has. Ions and ligands are crossed to fill series, so many of these species would really precipitate, polymerise or react further, or form too slowly to be seen, and none of that is considered.", "series": ["Exchange of hydroxide, oxide or water for C₃H₄O₄, to give M(V) with 2 × malonate, at a net charge of −1", "Exchange of hydroxide, oxide or water for L, with a charge of 0, to give As(V) with 2 × L, at a net charge of −1", "Exchange of hydroxide, oxide or water for C₃H₄O₄, to give As(V) with n × malonate, at a net charge of −1", "Exchange of hydroxide, oxide or water for C₃H₄O₄, to give As(V) with 2 × malonate, at a net charge of q"], "method": {"solvent": "There are two models of the water, both inside a continuum. The fuller one gives each solute 12 explicit outer waters, beyond any that are bound to its centre. The other has no outer waters. The continuum has no hydrogen bonds, and hydrates small or highly charged ions too weakly, so without outer waters a reaction that neutralises charge is often too favourable by many powers of ten.", "structures": "The learned potential OrbMol-v2, with a cheap continuum and corrections from DFT, searched the number of bound waters, the donors, the protons' places, the shape and the conformation. The lowest forms were then relaxed in B3LYP-D4 by PySCF, in C-PCM water with SMD's radii, with def2-SVP on H to F, def2-TZVP on heavier atoms (less the main groups' f functions), and diffuse functions on N, chalcogens and halogens. They were ranked by their free energy in ωB97M-V, the main method, less 8 kJ/mol for each bound water, which is our estimate of its gain from outer waters. The lowest was given outer waters, as were any close second and any likely form with one or two more bound waters, which may last only among outer ones. The lowest of those was then taken, by that method and the potential's vibrations, or by DFT's own where those were in doubt. It's used in every method. The model with no outer waters uses the form from which that cluster was begun, which needn't be its own lowest. Except under its clusters, a species is described below as it is with no outer waters.", "outer_waters": "The learned potential searched about 250 arrangements of the outer waters on that form, and B3LYP-D4 relaxed the whole of the likeliest cluster in which the solute keeps its protons and ligands. Its vibrations are from one-sided differences of DFT's forces, less the potential's estimate of their anharmonic error. A solute X has the chemical potential of X(H₂O)₁₂, less that of (H₂O)₁₂ at a twelfth of the liquid's concentration. One minimum so stands for the liquid's many arrangements. Bound waters may come off as it relaxes, which leaves more than 12 outer ones, and those further ones are subtracted at water's own chemical potential. The solute's conformation isn't searched again among the waters, so it may keep an inner hydrogen bond that they would really open. A free ligand, or an ion with only water's ligands, usually has the mean of two or three independent searches. Any CCSD(T) value with outer waters is ωB97M-V's, plus what CCSD(T) changes in the reaction without them, in which each proton is for this counted as H₃O⁺ less H₂O. There is none if a species has another form among the waters.", "free_energies": "All methods share the terms for nuclear motion: a rigid rotor with B3LYP-D4's unscaled harmonic vibrations, from differences of its forces, with Grimme's free-rotor entropy for modes under about 100 cm⁻¹. Small imaginary wavenumbers, which waters' nearly free turns often give, count as real. The terms include the spin's multiplicity and the symmetry number, which for a complex and its clusters is that of its donors on the nearest ideal polyhedron, halved if it's chiral and its ligand isn't. A linear complex has the whole molecule's, if that is larger. Other forms, conformers and orbital degeneracy aren't counted. Solutes are at 1 mol/L, and water is the pure liquid.", "open_forms": "Where one of the free ligand's lowest forms was closed by a hydrogen bond from an acidic OH, its open conformers were searched too, and the lowest was also given outer waters, unless it lay far higher.", "energies": "Final energies are single points by PySCF, in the def2-TZVPD basis with density fitting, in SMD's continuum of water at 25 °C, with SMD18's radii for Br and I and at least 2 Å for each metal. Elements past Kr have def2's scalar-relativistic core potentials, and there is no other relativity, no spin–orbit coupling and no counterpoise correction. The second continuum is C-PCM, with 1.2 times the van der Waals radii (1.32 Å for H, and at least 2.4 Å for metals) and no surface tensions. The values in a vacuum are on the same structures. There most ions with two or more negative charges don't bind their last electrons, which only the basis holds in.", "water": "With outer waters, a water molecule's chemical potential is the step from (H₂O)₁₂ to (H₂O)₁₃, by the means of about 16 searches of each. Without them, it's that of one molecule in the continuum, at 55.34 mol/L.", "properties": "Charges, spins and Wiberg's bond orders are of ωB97M-V's orbitals in SMD, in intrinsic atomic orbitals that are built on the free atoms' Hartree–Fock orbitals. The frontier levels are that calculation's too, where the lowest empty one is often a diffuse state, and the dipole is about the centre of mass.", "tests": "Of 464 species that were searched again with twice the starts, 13 came out over 14 kJ/mol lower with outer waters, which is 2.5 powers of ten in a constant, and 13 as much higher. The largest fall was 25 kJ/mol. Of 925 searches of outer waters on ions that had several, 1 ended over 25 kJ/mol above their middle one, or the lower of two. Such a stray is left out, but wouldn't be noticed in a complex with a ligand, which nearly always has only one. In 189 reactions with no outer waters, ωB97M-V/def2-QZVPPD was 2.9 kJ/mol from the main method on average (4.2% of their free energies' mean size). In 189 reactions with no outer waters, ωB97M-V by Psi4 was 0.9 kJ/mol from the main method on average (1.3% of their free energies' mean size).", "runs": "The runs below include those on rival forms, whose warnings needn't apply to the forms that are used."}, "results": [{"model": "with 12 outer waters", "equation": "[As(C₃H₂O₄)(OH)₄]⁻ + C₃H₄O₄ ⇌ [As(C₃H₃O₄)₂(OH)₄]⁻", "known_error": "We found too few measured constants of this sort to check it. As a rough guide, this is the check of our binding constants. Against 553 binding constants that were measured, or follow from measured constants, ωB97M-V's values with 12 outer waters were 2.5 powers of ten off on average (50% of their mean size), with a mean error of +1.8.", "scatter": "Independent searches of one solute's outer waters scatter by about 6 kJ/mol, which here is a standard deviation of about 1.5 in the value.", "log₁₀ K of exchange": {"ωB97M-V": -0.3, "PBE0-D3(BJ)": -3.6, "r²SCAN-D4": -1.5}, "agreement": "The 3 methods agree in sign, and span 3.3. They share the structures and the model of the water, whose errors aren't in that spread."}, {"model": "with no outer waters", "equation": "[As(C₃H₂O₄)(OH)₄]⁻ + C₃H₄O₄ ⇌ [As(C₃H₃O₄)₂(OH)₄]⁻", "known_error": "We found too few measured constants of this sort to check it. As a rough guide, this is the check of our binding constants. Against 553 binding constants that were measured, or follow from measured constants, ωB97M-V's values with no outer waters were 9.3 powers of ten off on average (185% of their mean size), with a mean error of +9.3.", "log₁₀ K of exchange": {"ωB97M-V": -3.1, "PBE0-D3(BJ)": -4.0, "r²SCAN-D4": -2.3, "LC-ωPBE-D3(BJ)": -4.2}, "agreement": "The 4 methods agree in sign, and span 1.9, or 61% of ωB97M-V's value. They share the structures and the model of the water, whose errors aren't in that spread.", "in_another_continuum": {"ωB97M-V in C-PCM": -1.6}}], "free_energy's_parts_kJ_per_mol": {"ωB97M-V energy in a vacuum": -82.6, "ωB97M-V SMD solvation": 39.7, "B3LYP-D4 nuclear motion, with spin and symmetry": 60.7, "total with no outer waters": 17.8, "ωB97M-V change to the model with outer waters": -16.1, "total with 12 outer waters": 1.7}, "species": [{"species": "[As(C₃H₂O₄)(OH)₄]⁻", "spin": "singlet", "coordination_number": 5, "shape": "trigonal bipyramidal", "opposite_each_other": ["OH and carboxyl O of C₃H₂O₄"], "bonds_to_the_centre": [{"donor": "carboxyl O of C₃H₂O₄", "B3LYP-D4_lengths_Å": [1.975], "ωB97M-V_bond_orders": [0.43]}, {"donor": "OH", "B3LYP-D4_lengths_Å": [1.733, 1.746, 1.76, 1.793], "ωB97M-V_bond_orders": [0.83, 0.81, 0.77, 0.7]}], "ωB97M-V_charges_e": {"As": 2.16, "C₃H₂O₄": -1.43, "OH, on average": -0.43}, "most_positive_proton": {"on": "O", "ωB97M-V_charge_e": 0.426, "B3LYP-D4_bond_length_Å": 0.975}, "ωB97M-V_levels_eV": {"highest filled": -9.825, "lowest empty": 0.6}, "ωB97M-V_dipole_D": 15.17, "ωB97M-V_SMD_solvation_energy_kJ_per_mol": -294.4, "B3LYP-D4_zero_point_energy_kJ_per_mol": 292.1, "symmetry_number": 3, "searched": {"relaxations by the learned potential": 220, "constitutions ranked by DFT": 24, "forms that DFT began to relax": 9}, "other_forms": [{"form": "[As(C₃H₃O₄)(OH)₅]⁻", "spin": "singlet", "shape": "octahedral", "donors": {"carboxyl O of C₃H₃O₄": 1, "OH": 5}, "the_ligands'_movable_protons_are_on": {"carboxyl O": 1}, "free_energy_above_it_with_no_outer_waters_kJ_per_mol": {"ωB97M-V": 16.6, "PBE0-D3(BJ)": 19.6, "r²SCAN-D4": 12.8, "LC-ωPBE-D3(BJ)": 19.5}}, {"form": "[AsO₂(C₃H₃O₄)(OH)]⁻", "spin": "singlet", "shape": "tetrahedral", "donors": {"carboxyl O of C₃H₃O₄": 1, "O": 2, "OH": 1}, "the_ligands'_movable_protons_are_on": {"carboxyl O": 1}, "free_energy_above_it_with_no_outer_waters_kJ_per_mol": {"ωB97M-V": 7.6, "PBE0-D3(BJ)": 4.9, "r²SCAN-D4": 11.0, "LC-ωPBE-D3(BJ)": 4.4}}], "forms_compared_with_outer_waters": {"about": "Each is from its own search, and as DFT left it. Their free energies are by ωB97M-V and the learned potential's vibrations, and are unsure by about 10 kJ/mol. ", "forms": [{"form": "[As(C₃H₂O₄)(OH)₄]⁻", "spin": "singlet", "shape": "trigonal bipyramidal", "donors": {"carboxyl O of C₃H₂O₄": 1, "OH": 4}, "free_energy_kJ_per_mol": 0}, {"form": "[As(C₃H₃O₄)(OH)₅]⁻", "spin": "singlet", "shape": "octahedral", "donors": {"carboxyl O of C₃H₃O₄": 1, "OH": 5}, "the_ligands'_movable_protons_are_on": {"carboxyl O": 1}, "free_energy_kJ_per_mol": 19}]}, "its_clusters_with_outer_waters": [{"hydrogen_bonds_given_to_the_outer_waters": 2, "hydrogen_bonds_taken_from_them": 6, "ωB97M-V_charge_on_them_e": -0.18, "B3LYP-D4_bonds_to_the_centre_Å": {"carboxyl O of C₃H₂O₄": [2.013], "OH": [1.736, 1.743, 1.754, 1.773]}, "ωB97M-V_chemical_potential_less_that_with_no_outer_waters_kJ_per_mol": -3.2}]}, {"species": "C₃H₄O₄", "spin": "singlet", "the_ligands'_movable_protons_are_on": {"carboxyl O": 2}, "most_positive_proton": {"on": "O", "ωB97M-V_charge_e": 0.434, "B3LYP-D4_bond_length_Å": 0.977}, "ωB97M-V_most_negative_donor's_charge_e": -0.59, "ωB97M-V_levels_eV": {"highest filled": -10.992, "lowest empty": 0.852}, "ωB97M-V_dipole_D": 4.01, "ωB97M-V_SMD_solvation_energy_kJ_per_mol": -56.5, "B3LYP-D4_zero_point_energy_kJ_per_mol": 200.4, "symmetry_number": 1, "searched": {"relaxations by the learned potential": 352, "constitutions ranked by DFT": 2, "forms that DFT began to relax": 8}, "other_forms": [{"form": "C₃H₄O₄", "spin": "singlet", "the_ligands'_movable_protons_are_on": {"carboxyl O": 2}, "conformation": "closed by a hydrogen bond from an acidic OH to another of its oxygens", "free_energy_above_it_with_no_outer_waters_kJ_per_mol": {"ωB97M-V": -3.6, "PBE0-D3(BJ)": -7.9, "r²SCAN-D4": -8.0, "LC-ωPBE-D3(BJ)": -5.3}}], "forms_compared_with_outer_waters": {"about": "Each is from its own search, and as DFT left it. Their free energies are by ωB97M-V and the learned potential's vibrations, and are unsure by about 10 kJ/mol. ", "forms": [{"form": "C₃H₄O₄", "spin": "singlet", "the_ligands'_movable_protons_are_on": {"carboxyl O": 2}, "free_energy_kJ_per_mol": 0}, {"form": "C₃H₄O₄", "spin": "singlet", "the_ligands'_movable_protons_are_on": {"carboxyl O": 2}, "conformation": "closed by a hydrogen bond from an acidic OH to another of its oxygens", "free_energy_kJ_per_mol": 7}]}, "its_clusters_with_outer_waters": [{"hydrogen_bonds_given_to_the_outer_waters": 2, "hydrogen_bonds_taken_from_them": 4, "ωB97M-V_charge_on_them_e": 0.11, "ωB97M-V_chemical_potential_less_that_with_no_outer_waters_kJ_per_mol": 4.6}, {"hydrogen_bonds_given_to_the_outer_waters": 2, "hydrogen_bonds_taken_from_them": 5, "ωB97M-V_charge_on_them_e": 0.05, "ωB97M-V_chemical_potential_less_that_with_no_outer_waters_kJ_per_mol": -3.6}, {"hydrogen_bonds_given_to_the_outer_waters": 2, "hydrogen_bonds_taken_from_them": 3, "ωB97M-V_charge_on_them_e": 0.13, "ωB97M-V_chemical_potential_less_that_with_no_outer_waters_kJ_per_mol": 4.9}]}, {"species": "[As(C₃H₃O₄)₂(OH)₄]⁻", "spin": "singlet", "coordination_number": 6, "shape": "octahedral", "opposite_each_other": ["OH and OH", "OH and carboxyl O of C₃H₃O₄", "OH and carboxyl O of C₃H₃O₄"], "bonds_to_the_centre": [{"donor": "carboxyl O of C₃H₃O₄", "B3LYP-D4_lengths_Å": [2.011, 2.014], "ωB97M-V_bond_orders": [0.4, 0.4]}, {"donor": "OH", "B3LYP-D4_lengths_Å": [1.786, 1.793, 1.8, 1.82], "ωB97M-V_bond_orders": [0.7, 0.71, 0.68, 0.67]}], "ωB97M-V_charges_e": {"As": 2.09, "C₃H₃O₄, on average": -0.59, "OH, on average": -0.48}, "the_ligands'_movable_protons_are_on": {"carboxyl O": 2}, "most_positive_proton": {"on": "O", "ωB97M-V_charge_e": 0.436, "B3LYP-D4_bond_length_Å": 0.978}, "ωB97M-V_levels_eV": {"highest filled": -10.404, "lowest empty": 0.631}, "ωB97M-V_dipole_D": 17.01, "ωB97M-V_SMD_solvation_energy_kJ_per_mol": -311.2, "B3LYP-D4_zero_point_energy_kJ_per_mol": 500.6, "symmetry_number": 2, "searched": {"relaxations by the learned potential": 308, "constitutions ranked by DFT": 28, "forms that DFT began to relax": 9}, "other_forms": [{"form": "[As(C₃H₂O₄)(C₃H₃O₄)(OH)₃]⁻", "spin": "singlet", "shape": "octahedral", "donors": {"carboxyl O of C₃H₂O₄": 2, "carboxyl O of C₃H₃O₄": 1, "OH": 3}, "the_ligands'_movable_protons_are_on": {"carboxyl O": 1}, "free_energy_above_it_with_no_outer_waters_kJ_per_mol": {"ωB97M-V": -17.0, "PBE0-D3(BJ)": -22.3, "r²SCAN-D4": -17.8, "LC-ωPBE-D3(BJ)": -24.9}}, {"form": "[As(C₃H₂O₄)₂(OH)₂]⁻", "spin": "singlet", "shape": "octahedral", "donors": {"carboxyl O of C₃H₂O₄": 4, "OH": 2}, "free_energy_above_it_with_no_outer_waters_kJ_per_mol": {"ωB97M-V": -21.8, "PBE0-D3(BJ)": -25.4, "r²SCAN-D4": -19.4, "LC-ωPBE-D3(BJ)": -32.5}}], "B3LYP-D4_harmonic_wavenumbers_cm⁻¹": "28 37 47 54 68 71 92 110 126 148 158 184 196 215 235 237 266 277 284 306 323 330 334 348 353 419 445 461 465 549 564 579 585 605 618 631 646 650 654 664 670 688 799 815 914 939 942 959 961 967 976 1018 1019 1154 1161 1200 1220 1234 1284 1288 1317 1340 1356 1383 1393 1418 1428 1641 1659 1720 1743 3074 3092 3161 3165 3178 3393 3441 3678 3766 3770", "B3LYP-D4_atoms_Å": "As 0.000 0.000 0.000; O 0.961 -1.760 0.189; C 1.577 -2.434 -0.733; O 2.109 -1.950 -1.733; C 1.604 -3.934 -0.463; C 0.267 -4.388 0.070; O -0.763 -4.374 -0.591; O 0.293 -4.795 1.328; H 1.820 -4.466 -1.398; H 2.401 -4.142 0.266; O -0.935 -1.085 -1.411; C -2.189 -1.030 -1.724; O -2.978 -0.151 -1.362; C -2.664 -2.198 -2.582; C -1.609 -2.687 -3.556; O -0.721 -3.571 -3.131; O -1.561 -2.286 -4.709; H -3.555 -1.892 -3.141; H -2.941 -3.002 -1.882; O 1.124 0.520 -1.297; O 1.058 0.741 1.254; O -1.071 1.416 -0.199; O -1.127 -0.760 1.210; H -0.603 -5.064 1.613; H -0.806 -3.823 -2.167; H 1.630 -0.265 -1.616; H 0.645 0.610 2.123; H -1.918 1.087 -0.580; H -0.840 -1.675 1.366", "forms_compared_with_outer_waters": {"about": "Each is from its own search, and as DFT left it. Their free energies are by ωB97M-V and the learned potential's vibrations, and are unsure by about 10 kJ/mol. ", "forms": [{"form": "[As(C₃H₃O₄)₂(OH)₄]⁻", "spin": "singlet", "shape": "octahedral", "donors": {"carboxyl O of C₃H₃O₄": 2, "OH": 4}, "the_ligands'_movable_protons_are_on": {"carboxyl O": 2}, "free_energy_kJ_per_mol": 0}, {"form": "[As(C₃H₂O₄)₂(OH)₂]⁻", "spin": "singlet", "shape": "octahedral", "donors": {"carboxyl O of C₃H₂O₄": 4, "OH": 2}, "free_energy_kJ_per_mol": 23}, {"form": "[As(C₃H₂O₄)(C₃H₃O₄)(OH)₃]⁻", "spin": "singlet", "shape": "octahedral", "donors": {"carboxyl O of C₃H₂O₄": 2, "carboxyl O of C₃H₃O₄": 1, "OH": 3}, "the_ligands'_movable_protons_are_on": {"carboxyl O": 1}, "free_energy_kJ_per_mol": 25}]}, "its_clusters_with_outer_waters": [{"hydrogen_bonds_given_to_the_outer_waters": 3, "hydrogen_bonds_taken_from_them": 10, "ωB97M-V_charge_on_them_e": -0.23, "B3LYP-D4_bonds_to_the_centre_Å": {"carboxyl O of C₃H₃O₄": [1.972, 1.991], "OH": [1.792, 1.805, 1.806, 1.811]}, "ωB97M-V_chemical_potential_less_that_with_no_outer_waters_kJ_per_mol": -17.3}], "the_first_cluster's_B3LYP-D4_atoms_Å": "As 0.000 0.000 0.000; O 0.766 -1.821 0.252; C 1.090 -2.692 -0.649; O 1.499 -2.416 -1.783; C 0.936 -4.137 -0.196; C -0.175 -4.222 0.826; O -1.366 -4.225 0.516; O 0.238 -4.243 2.070; H 0.710 -4.759 -1.070; H 1.891 -4.460 0.243; O -1.364 -1.110 -0.893; C -2.622 -0.869 -1.080; O -3.198 0.187 -0.810; C -3.359 -2.065 -1.664; C -2.446 -2.872 -2.563; O -1.805 -3.907 -2.067; O -2.280 -2.568 -3.741; H -4.223 -1.715 -2.241; H -3.714 -2.669 -0.815; O 0.783 0.130 -1.627; O 1.426 0.759 0.774; O -0.917 1.532 -0.265; O -0.886 -0.347 1.535; H -0.514 -4.036 2.729; H -1.806 -3.992 -1.067; H 1.198 -0.739 -1.859; H 1.256 0.999 1.719; H -1.857 1.295 -0.454; H -0.304 -0.718 2.247; O 2.610 -2.676 2.921; H 2.048 -3.329 2.470; H 2.981 -2.104 2.205; O 0.517 5.154 1.104; H 1.443 5.080 1.380; H 0.053 4.403 1.559; O -1.514 -3.352 3.746; H -2.000 -3.914 4.368; H -2.193 -2.857 3.211; O 1.002 1.396 3.430; H 0.781 0.495 3.758; H 1.764 1.697 3.948; O -3.064 -1.877 2.115; H -2.334 -1.283 1.809; H -3.703 -1.290 2.544; O 2.340 2.409 -2.197; H 1.645 3.056 -1.940; H 1.905 1.552 -2.000; O 0.428 -1.262 3.750; H 1.248 -1.762 3.503; H -0.231 -1.944 3.989; O -1.014 0.229 -3.840; H -1.448 -0.641 -3.867; H -0.445 0.196 -3.043; O 3.590 -0.955 0.993; H 4.330 -0.418 1.311; H 2.843 -0.320 0.874; O -0.859 3.032 2.128; H -0.935 2.502 1.304; H -0.253 2.501 2.688; O 0.111 3.898 -1.371; H -0.286 3.064 -1.040; H 0.299 4.409 -0.551; O 0.488 -3.190 -4.357; H 0.860 -3.000 -3.474; H -0.470 -3.038 -4.244"}], "run_times": ["a search by a learned potential (OrbMol-v2, with a cheap continuum), with single points and forces by B3LYP-D4 in C-PCM water in PySCF, 2 runs (21 to 29 atoms): 402 to 1,388 s each on 16 vCPUs (AMD EPYC, Intel Xeon).", "relaxation of the likeliest forms by B3LYP-D4 in C-PCM water, in PySCF (21 atoms): 431 s on 8 vCPUs (AMD EPYC).", "a search by a learned potential (OrbMol-v2, with a cheap continuum), with single points by B3LYP-D4 in C-PCM water in PySCF, 2 runs (3 to 11 atoms): 18 to 197 s each on 8 vCPUs (AMD EPYC).", "relaxation of the likeliest forms by B3LYP-D4 in C-PCM water, in PySCF, 3 runs (3 to 11 atoms): 17 to 144 s each on 4 vCPUs (AMD EPYC).", "vibrations by B3LYP-D4 in C-PCM water, in PySCF, 3 runs (3 to 11 atoms): 5 to 209 s each on 4 vCPUs (AMD EPYC).", "def2-TZVPD single points in PySCF, in four functionals in SMD water, and in ωB97M-V also in C-PCM and a vacuum, 10 runs (3 to 21 atoms): 11 to 826 s each on 4 vCPUs (AMD EPYC, Intel Xeon).", "vibrations by B3LYP-D4 in C-PCM water, in PySCF, 5 runs (15 to 26 atoms): 304 to 1,285 s each on 16 vCPUs (AMD EPYC, Intel Xeon).", "a search of outer waters by a learned potential (OrbMol-v2, with a cheap continuum), 11 runs (47 to 65 atoms): 768 to 1,401 s each on 32 vCPUs (AMD EPYC, Intel Xeon).", "relaxation with outer waters by B3LYP-D4 in C-PCM water, in PySCF, 8 runs (47 to 57 atoms): 398 to 1,772 s each on 16 vCPUs (AMD EPYC, Intel Xeon).", "def2-TZVPD single points in PySCF, in three functionals in SMD water, 3 runs (54 to 59 atoms): 1,013 to 1,111 s each on 32 vCPUs (AMD EPYC, Intel Xeon).", "vibrations with outer waters by B3LYP-D4 in C-PCM water, in PySCF, 11 runs (47 to 65 atoms): 1,572 to 6,184 s each on 32 vCPUs (AMD EPYC, Intel Xeon).", "a search by a learned potential (OrbMol-v2, with a cheap continuum), with single points and forces by B3LYP-D4 in C-PCM water in PySCF (11 atoms): 156 s on 8 vCPUs (AMD EPYC).", "def2-TZVPD single points in PySCF, in three functionals in SMD water, 6 runs (47 atoms): 655 to 1,094 s each on 16 vCPUs (AMD EPYC, Intel Xeon).", "relaxation of the likeliest forms by B3LYP-D4 in C-PCM water, in PySCF (29 atoms): 911 s on 16 vCPUs (AMD EPYC).", "def2-TZVPD single points in PySCF, in four functionals in SMD water, and in ωB97M-V also in C-PCM and a vacuum, 4 runs (23 to 29 atoms): 866 to 1,253 s each on 8 vCPUs (AMD EPYC, Intel Xeon).", "vibrations by B3LYP-D4 in C-PCM water, in PySCF (29 atoms): 1,256 s on 32 vCPUs (AMD EPYC).", "relaxation with outer waters by B3LYP-D4 in C-PCM water, in PySCF, 3 runs (59 to 65 atoms): 1,212 to 2,028 s each on 32 vCPUs (AMD EPYC, Intel Xeon).", "def2-TZVPD single points in PySCF, in three functionals in SMD water, 2 runs (62 to 65 atoms): 1,171 to 1,252 s each on 60 vCPUs (Intel Xeon)."]}